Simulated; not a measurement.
{"formula": "Ba2ZnWO6", "space_group": "Fm-3m", "property": "the gap and the moments in HISS, a hybrid with two range separations", "method": {"name": "a middle-range hybrid, starting from the crystal as relaxed in r²SCAN", "program": "dft", "run_in": "HISS", "in_general": "HISS has exact exchange only at middle range (Lucero et al., 2012). Spin–orbit coupling and zero-point motion are left out. Allowing for those, in our tests it usually beat HSE06 in main-group semiconductors above 1.5 eV (tetrahedral ones mostly within 0.3), copper and silver halides, and wide-gap ionic crystals, though there it stays too narrow. Narrower gaps were too wide, and transition-metal oxides' by up to 3 eV. The DFT code gives the levels and the moments, and our own scripts find the band edges among them.", "caveats": ["The authors of HISS fitted its three parameters partly to the band gaps of a small set of solids, and this crystal may have been among them."]}, "notes": ["The DFT code calculated the crystal as relaxed in r²SCAN, with no atom moved, in HISS, which has exact exchange only at middle range, on PBE: at most 36%, where two electrons are 0.8 Å apart, and none where they meet or are far apart."], "values": {"band_gap_by_HISS_in_eV": 5.21, "excess_of_the_least_direct_gap_over_the_band_gap_by_HISS_in_eV": 0.05}, "structure": {"cell": {"a": 8.126}, "sites": [["Ba", "8c", 0.25, 0.25, 0.25], ["Zn", "4a", 0, 0, 0], ["W", "4b", 0.5, 0.5, 0.5], ["O", "24e", 0.2627, 0, 0]], "relaxed_in": "r²SCAN", "starting_structure": "a calculated one from the Materials Project"}, "notes_on_the_results": {"notes": ["Band gap (HISS): 5.21 eV, indirect, from Γ to X. The least direct gap is 5.26 eV, at X. r²SCAN's own gap is 3.43 eV, from a point near k = (0.44, 0.44, 0.05) to X, and its least direct gap is 3.54 eV. Here k is in the reciprocal axes of the conventional cell."]}, "run_times": {"this_calculation": ["HISS single point with band energies (10 atoms, 4×4×4 k-mesh, bands at 1 k-point): 31 s on 16 vCPUs (AMD EPYC)."]}}